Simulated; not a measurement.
{"formula": "ScPO4", "space_group": "I4_1/amd", "property": "relaxed structure and formation energy", "method": {"name": "r²SCAN", "program": "dft", "known_error": "On oxides and halides in our tests, it missed measured formation enthalpies by 0.07 eV per atom and volumes by 1% on average. Its competing phases and elements may have used any of our builds. Put on one zero, their energies agreed within 0.13 meV per atom in nine of ten, but about one magnetic run in fifty ended in another state."}, "notes": ["A learned potential took the relaxation's first steps, and DFT finished it. No distortion of lower symmetry was looked for, except any that an order of spins or orbitals brings, so the crystal may be unstable against one.", "The hull is built from a list of measured and predicted phases of these elements, in the same method. Most of those were relaxed by a learned potential and then loosely by DFT, which in a few left the potential's cell as it was.", "In our tests the cohesive energies of 22 transition metals missed by 0.4 eV per atom on average, and a compound carries its elements' errors in proportion.", "The formation energy is relative to hcp Sc (ferromagnetic in r²SCAN, unlike the real metal; the moments lower that metal by about 40 meV per Sc atom), black P (measured enthalpies usually start from red P or else from white P, which lies higher) and O₂ molecules.", "Our list of phases has no other structure of this formula, so none was compared.", "The gap in r²SCAN is typically 20 to 30% too narrow, by our tests."], "values": {"formation_energy_eV_per_atom": -3.164, "energy_above_hull_meV_per_atom": 0, "cohesive_energy_eV_per_atom": 6.29, "band_gap_eV": 5.19, "gap_is_direct": false, "least_direct_gap_eV": 5.42, "density_g_per_cm3": 3.69, "volume_Å3_per_atom": 10.49, "magnetic_order": "none", "dimensions_of_bonding": 3, "is_polar": false, "nearest_neighbours_Å": {"P–O": 1.54, "Sc–O": 2.16}, "neighbours": {"Sc": "8 O (4 at 2.16 and 4 at 2.26 Å) [distorted ScO₈ triangular dodecahedron]", "P": "4 O at 1.54 Å", "O": "1 P at 1.54 Å and 2 Sc at 2.16 and 2.26 Å"}, "shortest_distances_of_other_pairs_Å": {"Sc–Sc": 3.6}, "lowest_mixture_of_other_formulas": [{"formula": "ScP3O9", "space_group": "I-43d", "share_of_atoms": 0.542, "formation_energy_eV_per_atom": -2.686, "structure_is_from": "the Materials Project"}, {"formula": "Sc3O3(PO4)", "space_group": "R3m", "share_of_atoms": 0.458, "formation_energy_eV_per_atom": -3.4, "structure_is_from": "OQMD"}], "energy_above_that_mixture_meV_per_atom": -151}, "measured": ["Measured at an unlisted temperature: a = 6.589 Å and c = 5.806 Å (Bernhard et al., American Mineralogist 83, 625, 1998; COD 9001949). The relaxed volume is 0.2% smaller. In the measured cell, the relaxed fractional coordinates put every atom within 0.01 Å of its measured place.", "The measured optical gap is 7.5 eV, at the first exciton peak, at an unstated temperature, by luminescence excitation spectroscopy, on a powder, taken here to be of the form with space group I4_1/amd (Spassky et al., Materials, 2022).", "Another published value of the optical gap is 7 eV, at an unstated temperature, from the optical absorption edge, on a single crystal, taken here to be of the form with space group I4_1/amd (Trukhin and Boatner, Materials Science Forum, 1997).", "Measured: band gap 7.2 eV.", "Measured: density 3.7 g/cm³ (tetragonal).", "Measured: optical gap 7.5 eV (powder, exciton peak in VUV luminescence excitation spectrum).", "Measured: volume 10.50 Å³/atom (diffraction).", "Measured: volume 10.43 Å³/atom (diffraction)."], "structure": {"origin_choice": 2, "cell": {"a": 6.591, "c": 5.793}, "sites": [["Sc", "4a", 0, 0.75, 0.125], ["P", "4b", 0, 0.25, 0.375], ["O", "16h", 0, 0.0698, 0.2065]], "relaxed_in": "r²SCAN", "before_relaxation": {"source": "a measured one from the Crystallography Open Database", "space_group": "I4_1/amd", "origin_choice": 2, "cell": {"a": 6.589, "c": 5.806}, "sites": [["Sc", "4a", 0, 0.75, 0.125], ["P", "4b", 0, 0.25, 0.375], ["O", "16h", 0, 0.07, 0.2067]]}}, "notes_on_the_results": {"notes": ["Through its 8 O, Sc shares edges with 4 Sc and 2 P, and corners with 4 P. Through its 4 O, P shares edges with 2 Sc, and corners with 4 Sc.", "The relaxed crystal is itself among the listed phases, one from the Materials Project, and the Materials Project or the COD lists a sample in its space group.", "No moments survive from a start with parallel spins.", "The band gap is indirect, from Γ to a point near k = (0.57, 0.43, 0.43). The least direct gap lies at Γ. Here k is in the reciprocal axes of the conventional cell."]}, "run_times": {"relaxation_and_ground_state": ["r²SCAN single point, 2 runs (12 atoms): 8 s (7×7×7 k-mesh) and 9 s (72 k-points, spin-polarised) on 4 vCPUs (AMD EPYC).", "r²SCAN relaxation (12 atoms, 72 k-points, 6 steps): 7 s on 4 vCPUs (AMD EPYC).", "r²SCAN single point with band energies, 3 runs (12 atoms, 72 k-points): from 5 s (bands at 27 k-points) to 9 s (bands at 60 k-points) on 4 vCPUs (AMD EPYC), summing to 22 s.", "Together these used 3.1 vCPU-minutes."]}}